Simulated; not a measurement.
{"formula": "Cu6NiGeS8", "space_group": "F-43m", "property": "magnetocrystalline anisotropy and orbital moments", "method": {"name": "r²SCAN with spin–orbit coupling, by second variation with a local stand-in for r²SCAN's exchange–correlation kernel in the spins' response", "program": "dft", "known_error": "We haven't tested its orbital moments against measurements."}, "notes": ["Orbital moments are means over a site's atoms, within atomic spheres, in second variation, and positive where parallel to the atom's spin.", "The finest k-mesh has 125 points, with 156 empty bands and a smearing of 0.1 eV.", "The remaining notes are on the crystal's structure and ground state.", "Without a U, r²SCAN can turn an insulating sulfide or selenide with moments into a metal, as r²SCAN did GaV₄S₈ in our tests, though most such metals had no gap in HSE06 either.", "r²SCAN can give a metal moments that are too large, or that the real one lacks, and can choose the wrong order."], "caution": "The crystal's structure or ground state is in some doubt; see the notes after the results.", "structure": {"cell": {"a": 10.378}, "sites": [["Cu", "24f", 0.2424, 0, 0], ["Ni", "4c", 0.25, 0.25, 0.25], ["Ge", "4d", 0.75, 0.75, 0.75], ["S", "16e", 0.1289, 0.1289, 0.1289], ["S", "16e", 0.6249, 0.6249, 0.6249]], "relaxed_in": "r²SCAN", "starting_structure": "a calculated one, made by putting other elements into a structure from the Materials Project or the Crystallography Open Database and relaxing it with the learned potential PET-OMat"}, "values": {"anisotropy_constant_MJ_per_m3": null, "orbital_moments_μB": {"spins along a": {"Cu": 0.003, "Ni": 0.061}}}, "ground_state": {"method": "r²SCAN", "program": "dft", "energy_above_hull_meV_per_atom": 12, "magnetic_order": "ferromagnetic", "kind_of_order_is_decided_in_this_method": false}, "notes_on_the_results": {"notes": ["Spin–orbit coupling is added to the collinear state by second variation. In r²SCAN the spin moments within atomic spheres are Ni 0.76 μB.", "The crystal and its order are cubic, so to second order in the coupling no direction is favoured. The fourth-order constant that is left isn't calculated. In a metal it is usually some hundredths of a MJ/m³, but can be much more where an atom has a large orbital moment.", "The remaining notes are on the crystal's structure and ground state.", "The magnetic order is undecided, since the lowest states are too close to rank with confidence."]}, "run_times": {"this_property": ["r²SCAN single point with force-theorem magnetic anisotropy (16 atoms, 5×5×5 k-mesh, spin-polarised): 2.4 min on 4 vCPUs (AMD EPYC)."]}}